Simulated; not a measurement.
{"formula": "C30H18N4", "space_group": "P-1", "property": "spin–orbit splittings at the band edges", "method": {"name": "r²SCAN with spin–orbit coupling", "program": "dft", "known_error": "In our tests on 11 semiconductors with no atom heavier than tellurium, r²SCAN's split-off energies were typically 5% under the measured ones (in Carrier and Wei, arXiv:cond-mat/0403409), while its gaps are usually too narrow, and its spin splittings have had only one test against measurement (Sakano et al., arXiv:1205.3005)."}, "notes": ["The bands, and so the gap, were made self-consistent with spin–orbit coupling, with no atom moved.", "The crystal has an inversion, which with time reversal keeps every level twofold, so no band's spins are split.", "Coordinates of k are in the reciprocal axes of the conventional cell."], "caution": "The crystal's structure or ground state is in some doubt; see the notes after the results.", "structure": {"cell": {"a": 6.616, "b": 8.92, "c": 9.233, "alpha": 105.47, "beta": 100.3, "gamma": 95.28}, "sites": [["C", "2i", 0.0109, 0.1464, 0.4753], ["C", "2i", 0.0346, 0.98, 0.652], ["C", "2i", 0.0478, 0.1348, 0.6294], ["C", "2i", 0.0683, 0.9539, 0.8071], ["C", "2i", 0.0953, 0.2748, 0.749], ["C", "2i", 0.1074, 0.4225, 0.7177], ["C", "2i", 0.1399, 0.2904, 0.9084], ["C", "2i", 0.3741, 0.7024, 0.1487], ["C", "2i", 0.3972, 0.8588, 0.1495], ["C", "2i", 0.3999, 0.6622, 0.2859], ["C", "2i", 0.451, 0.7791, 0.4273], ["C", "2i", 0.447, 0.9801, 0.2882], ["C", "2i", 0.4748, 0.94, 0.4291], ["C", "2i", 0.4792, 0.7427, 0.5705], ["C", "2i", 0.4711, 0.1422, 0.2932], ["H", "2i", 0.0448, -0.0039, 0.1286], ["H", "2i", 0.0186, 0.2626, 0.4588], ["H", "2i", 0.0536, 0.8285, 0.7956], ["H", "2i", 0.222, 1.0103, 0.8752], ["H", "2i", 0.3343, 0.6106, 0.0401], ["H", "2i", 0.3752, 0.8881, 0.0416], ["H", "2i", 0.3775, 0.5393, 0.2827], ["H", "2i", 0.4566, 0.6202, 0.5686], ["H", "2i", 0.4483, 0.1729, 0.186], ["N", "2i", 0.1193, 0.5446, 0.6956], ["N", "2i", 0.1811, 0.3153, 0.0409]], "relaxed_in": "r²SCAN+rVV10", "starting_structure": "a measured one from the Crystallography Open Database"}, "values": {"r²SCAN_gap_without_the_coupling_eV": 0.72, "r²SCAN_gap_with_the_coupling_eV": 0.72, "valence_top_at": "zone-boundary point k = (0, 0, 0.5)", "conduction_bottom_at": "zone-boundary point k = (0.5, 0.5, −0.5)", "valence_spin_splitting_meV": 0, "valence_spin_splitting_coefficient_α_eV_Å": 0, "conduction_spin_splitting_meV": 0, "conduction_spin_splitting_coefficient_α_eV_Å": 0}, "ground_state": {"method": "r²SCAN+rVV10", "program": "dft", "energy_above_hull_meV_per_atom": 251, "magnetic_order": "none"}, "notes_on_the_results": {"notes": ["Without the coupling, neither edge is a threefold level that lies clear of the other bands, so no split-off energy is given.", "The remaining notes are on the crystal's structure and ground state.", "Its volume ends 8% smaller than in the measured structure from which it began. The calculation leaves out thermal and zero-point expansion.", "In our tests on crystals of molecules, so narrow a gap in r²SCAN+rVV10 was typically 25 to 40% narrower than HSE06's, which may itself be too narrow."]}, "run_times": {"this_property": ["r²SCAN single point, 2 runs (52 atoms): 5 s (24 k-points) and 17 s (96 k-points) on 16 vCPUs (AMD EPYC).", "r²SCAN single point with band energies, 2 runs (52 atoms, 48 k-points): 20 s (bands at 155 k-points) and 26 s (bands at 52 k-points) on 16 vCPUs.", "r²SCAN+SOC single point with band energies (52 atoms, 36 k-points, with a search for the band edges over many further k-points): 21 s on 16 vCPUs (AMD EPYC).", "Together these used 24 vCPU-minutes."]}}